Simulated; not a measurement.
{"formula": "PuBrCl", "space_group": "P3m1", "property": "Bader charges", "method": {"name": "r²SCAN+rVV10, with Bader's analysis of the density", "program": "our DFT code", "known_error": "In our tests on over 100 crystals, our DFT code's and VASP's mean charges of an element differed by 0.01 e in the median, and by about 0.3 e at most, in perchlorates, where our DFT code's match a calculation with all the electrons."}, "notes": ["A Bader charge is not an oxidation state: in a salt it's usually smaller, and in an alloy it also counts how the atoms share the space.", "Our own script averages the atoms' charges, and gives any maximum of the density on a bond between two like atoms of a non-metal or metalloid to those atoms.", "Electrons between the atoms, as in an electride, count as an atom's unless the density has a maximum there.", "The values leave out spin–orbit coupling.", "The remaining notes are on the crystal's structure and ground state.", "A partly filled 5f shell has several states in r²SCAN, and a calculation can end in one that is up to 0.1 eV per atom above the lowest, with another gap and another ranking of the magnetic orders. In our tests, r²SCAN's volumes for metals with moments on plutonium ran from 6% too small to 10% too large. In our tests, r²SCAN put plutonium's dihalides, Pu₂Cl₅ and Pu₂Br₅ 50 to 150 meV per atom below mixtures of the metal and the trihalide. That is doubtful, since a study of the phase diagram of Pu and PuCl₃ found no lower chloride (Los Alamos report LADC-5728).", "The ground state's moments on plutonium are the spins alone, without the orbital moments that spin–orbit coupling brings. The real moments on plutonium, and their order, may be quite different, and in many such metals they vanish.", "DFT can miss strong correlation in the 5f bands of plutonium, so the real states at the Fermi level may be quite different.", "Without a U, r²SCAN+rVV10 can turn an insulating oxide or halide with moments into a metal.", "r²SCAN+rVV10 can give a metal moments that are too large, or that the real one lacks, and can choose the wrong order."], "caution": "The crystal's structure or ground state is in some doubt; see the notes after the results.", "values": {"mean_charges_e": {"Pu": 1.46, "Br": -0.7, "Cl": -0.76}, "mean_basin_volumes_Å3": {"Pu": 22.7, "Br": 33.4, "Cl": 29.3}}, "structure": {"cell": {"a": 3.848, "c": 6.657}, "sites": [["Pu", "1a", 0, 0, 0], ["Br", "1b", "1/3", "2/3", 0.2904], ["Cl", "1c", "2/3", "1/3", 0.7398]], "relaxed_in": "r²SCAN+rVV10", "starting_structure": "a calculated one from the Alexandria database"}, "ground_state": {"method": "r²SCAN+rVV10", "program": "our DFT code", "energy_above_hull_meV_per_atom": 105, "magnetic_order": "ferromagnetic", "kind_of_order_is_decided_in_this_method": false}, "notes_on_the_results": {"notes": ["The remaining notes are on the crystal's structure and ground state.", "The magnetic order is undecided, since the lowest states are too close to rank with confidence.", "Spin–orbit coupling takes the ground state's density of states at the Fermi level from 0.46 to 0.21 per eV per atom."]}, "run_times": {"this_property": ["Our DFT code, r²SCAN+rVV10 single point with Bader charges (3 atoms, 2,890 k-points, spin-polarised): 84 s on 16 vCPUs (Intel Xeon)."]}}